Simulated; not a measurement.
{"formula": "Cs3Hg2Br7", "space_group": "Cmmm", "property": "orbital make-up of the electronic states", "method": {"name": "r²SCAN+rVV10, with Löwdin's projections of the states", "program": "our DFT code", "known_error": "In our tests on 61 crystals, our DFT code and VASP agreed within 0.05 eV on a centre and 1 point on a share nine times in ten, but another choice of orbitals often changes a share by 10 to 60% of itself, and typically moves a centre by 0.1 eV, or by 0.3 for an early metal's d and 0.7 for a metal's p."}, "notes": ["Our DFT code projects the states on free atoms' orbitals, made orthogonal by Löwdin's method, and our own script averages over energy, so counts and shares are approximate.", "A shell's centre is the mean energy of the middle 80% of its filled states, over all its element's atoms, and its marks are the means around their 10% and 90% points. Its count includes its share of the bonds, so a formally empty shell has one too.", "Energies are from the valence-band top, and states are counted down to −17 eV. A shell may have gaps between its marks, so its centre is a mean and needn't be a level. Weight in a distant band can pull a mark far out, and the centre too.", "The shares of the highest filled and the lowest empty state are means over any states that are degenerate with them. Those within 0.3 eV can differ, since a flatter band nearby can outweigh that state.", "The empty d shell of Cs isn't projected on, so the other atoms' shares take in part of that weight.", "These states are calculated without spin–orbit coupling, which would split Br 4p, Cs 5p and Hg 5d."], "caution": "Some of these results are doubtful; see the notes after them.", "structure": {"cell": {"a": 5.668, "b": 27.135, "c": 5.505}, "sites": [["Cs", "2a", 0, 0, 0], ["Cs", "4i", 0, 0.186, 0], ["Hg", "4j", 0, 0.3962, 0.5], ["Br", "2c", 0.5, 0, 0.5], ["Br", "4i", 0, 0.402, 0], ["Br", "4j", 0, 0.0971, 0.5], ["Br", "4j", 0, 0.2966, 0.5]], "relaxed_in": "r²SCAN+rVV10", "starting_structure": "a calculated one from the Alexandria database"}, "values": {"filled_shells": {"Cs 5p": {"electrons_per_atom": 6.0, "centre_eV": -7.42, "lower_mark_eV": -7.7, "upper_mark_eV": -7.1}, "Hg 5d": {"electrons_per_atom": 10.0, "centre_eV": -6.06, "lower_mark_eV": -6.5, "upper_mark_eV": -4.9}, "Br 4p": {"electrons_per_atom": 5.6, "centre_eV": -1.71, "lower_mark_eV": -4.0, "upper_mark_eV": -0.8}}, "shares_within_0.3_eV_of_the_valence_band_top_percent": {"Br 4p": 86, "Hg 5d": 13, "the rest": 1}, "shares_within_0.3_eV_of_the_conduction_band_bottom_percent": {"Br 4p": 35, "Hg 5d": 1, "the rest": 64}, "shares_of_the_highest_filled_state_percent": {"Br 4p": 85, "Hg 5d": 14, "the rest": 1}, "shares_of_the_lowest_empty_state_percent": {"Br 4p": 31, "Hg 5d": 1, "the rest": 68}}, "ground_state": {"method": "r²SCAN+rVV10", "program": "our DFT code", "energy_above_hull_meV_per_atom": 14, "magnetic_order": "none"}, "notes_on_the_results": {"notes": ["The highest energy at which Cs 5p holds most of the states is −6.99 eV, and the next band begins 0.20 eV above that.", "The rest of the states lies in shells that aren't named, such as most elements' outer s, or in no orbital, as between the atoms. At the conduction-band bottom it is so large that the named shells are a poor description. Most metals' empty p shells aren't projected on, so their neighbours' counts and shares take in part of that weight.", "The remaining notes are on the crystal's structure and ground state.", "In r²SCAN+rVV10, a gap as narrow as this crystal's is often half the real one, or less."]}, "run_times": {"this_property": ["Our DFT code, r²SCAN+rVV10 single point with density of states (12 atoms, 6×6×6 k-mesh, 10×10×10 k-mesh for the density of states): 78 s on 16 vCPUs (Intel Xeon)."]}}